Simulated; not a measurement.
{"formula": "NaAg2F4", "space_group": "I4_1/amd", "property": "electric field gradients and quadrupole couplings", "method": {"name": "r²SCAN", "program": "dft", "known_error": "In our tests on 74 crystals, none a known magnet or with a U, 83 quadrupole couplings lay typically 10% from the measured ones, but small ones can be far off, and in four salts with nearly degenerate d orbitals Fe's Mössbauer splittings were mostly 1.6 to 3 times too large."}, "notes": ["The gradients are for atoms at rest. Vzz is the tensor's principal value of largest size. A coupling is the size of eQVzz/h, for the isotope's tabulated quadrupole moment Q (Stone, IAEA, INDC(NDS)-0833, 2021).", "The gradients are those of the magnetic state, whose order, uneven filling of the orbitals or slight distortion can give a site a gradient or an asymmetry that the structure's symmetry forbids. Where it makes a site's atoms differ, the largest is given. An NQR line leaves out the hyperfine field of that order, which would split it.", "The remaining notes are on the crystal's structure and ground state.", "Without a U, r²SCAN can turn an insulating oxide or halide with moments into a metal.", "r²SCAN can give a metal moments that are too large, or that the real one lacks, and can choose the wrong order."], "caution": "Some of these results are doubtful; see the notes after them.", "structure": {"origin_choice": 2, "cell": {"a": 6.95, "c": 8.411}, "sites": [["Na", "4a", 0, 0.75, 0.125], ["Ag", "8d", 0, 0, 0.5], ["F", "16h", 0, 0.0595, 0.1964]], "relaxed_in": "r²SCAN", "starting_structure": "a calculated one from the Alexandria database"}, "values": {"sites": {"Na": {"Vzz_1e21_V_per_m2": 1.75, "asymmetry": 0.0, "Vzz_axis": "along c", "isotope": "23Na", "quadrupole_coupling_size_MHz": 4.4, "highest_NQR_line_MHz": 2.2}, "Ag": {"Vzz_1e21_V_per_m2": 7.65, "asymmetry": 0.32}, "F": {"Vzz_1e21_V_per_m2": 7.68, "asymmetry": 0.42}}}, "ground_state": {"method": "r²SCAN", "program": "dft", "energy_above_hull_meV_per_atom": 54, "magnetic_order": "ferromagnetic", "kind_of_order_is_decided_in_this_method": false}, "notes_on_the_results": {"notes": ["At Ag and F, a coarser mesh of k-points may change the gradient by up to a quarter, or by 0.04 × 10²¹ V/m² where it is small.", "The remaining notes are on the crystal's structure and ground state.", "Another structure of this formula, one built by analogy in space group P2_1/m, lies 38 meV per atom below the crystal.", "The magnetic order is undecided, since the lowest states are too close to rank with confidence."]}, "run_times": {"this_property": ["r²SCAN single point with electric field gradients, 2 runs (14 atoms, spin-polarised): 18 s (432 k-points) and 24 s (10×10×10 k-mesh) on 16 vCPUs."]}}